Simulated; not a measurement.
{"formula": "PbS", "space_group": "Fm-3m", "property": "the optical frequencies, with the atoms that move in each", "method": {"name": "lattice dynamics at Γ, starting from the crystal as relaxed in HSE06", "program": "our DFT code", "run_in": "HSE06", "as_run": ["Our DFT code calculated the vibrations at Γ by perturbation theory in HSE06, for the relaxed crystal."], "in_general": "The harmonic frequencies at the zone centre of the primitive cell are calculated in the ground state's own method and magnetic order, for a metal or an insulator. They leave out the longitudinal shift, anharmonicity and the rest of the zone, so they can't show that a crystal is stable. Against 15 or more crystals' measurements, r²SCAN's and HSE06's highest frequency was typically 2 or 3% off, more if soft. Our DFT code gives the force constants, or VASP the forces on displaced atoms, from which our own scripts take them. The scripts impose the crystal's symmetry and the acoustic sum rule, and find the modes."}, "notes": ["Our DFT code calculated the vibrations at Γ by perturbation theory in HSE06, for the relaxed crystal."], "values": {"lowest_optical_vibration_at_Γ_in_cm⁻¹": 38, "highest_vibration_at_Γ_without_the_longitudinal_shift_in_cm⁻¹": 38}, "structure": {"cell": {"a": 5.964}, "sites": [["Pb", "4a", 0, 0, 0], ["S", "4b", 0.5, 0.5, 0.5]], "relaxed_in": "HSE06", "starting_structure": "a measured one from the Crystallography Open Database"}, "notes_on_the_results": {"notes": ["Optical vibrations at Γ in cm⁻¹: 38 (×3). Its kinetic energy is 87% S and 13% Pb. In a polar crystal these are the transverse frequencies.", "Each element's frequency in cm⁻¹, if one of its atoms moved in every primitive cell, all in step, with the other atoms held, as a root mean square over sites and directions: Pb 14 and S 35. The root mean square of all the frequencies at Γ, with the three acoustic ones as zero, is 27 cm⁻¹."]}, "run_times": {"this_calculation": ["Our DFT code, HSE06 DFPT Γ-point phonons with their ground state (2 atoms, 9×9×9 k-mesh): 64 s on 32 vCPUs (Intel Xeon)."]}}